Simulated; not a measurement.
{"formula": "Ag4ScF7", "space_group": "C2/m", "property": "band gap", "method": {"name": "HSE06, without phonons or spin–orbit coupling, but for the values that name the coupling", "program": "dft", "known_error": "In our tests on 80 compounds of Cu or Ag, HSE06 missed the measured gap by 0.35 eV on average, and was usually too narrow."}, "notes": ["HSE06's band edges were sought on its k-mesh, at points where the ground state's bands lie at or near their edges, and where its own levels pointed to a narrower gap. So a place that symmetry doesn't fix is usually taken from those bands, and is only rough.", "Coordinates of k are in the reciprocal axes of the conventional cell."], "caution": "The crystal's structure or ground state is in some doubt; see the notes after the results.", "values": {"band_gap_eV": 2.66, "gap_type": "indirect", "valence_top_at": "near k = (0.08, 0.1, −0.5)", "conduction_bottom_at": "Γ", "least_direct_gap_eV": 2.72, "least_direct_gap_at": "Γ", "band_gap_with_spin_orbit_eV": 2.57}, "structure": {"cell": {"a": 16.534, "b": 4.028, "c": 5.506, "beta": 103.06}, "sites": [["Ag", "4i", 0.2891, 0, 0.7801], ["Ag", "4i", 0.4099, 0, 0.4625], ["Sc", "2a", 0, 0, 0], ["F", "2b", 0, 0.5, 0], ["F", "4i", 0.0672, 0, 0.7418], ["F", "4i", 0.1047, 0, 0.2695], ["F", "4i", 0.2742, 0, 0.2295]], "relaxed_in": "r²SCAN", "starting_structure": "a calculated one from the Alexandria database"}, "ground_state": {"method": "r²SCAN", "program": "dft", "energy_above_hull_meV_per_atom": 60, "band_gap_eV": 1.31, "magnetic_order": "none"}, "notes_on_the_results": {"notes": ["The gap with spin–orbit coupling is HSE06's, less the 0.09 eV that the coupling takes from the gap in r²SCAN on this structure.", "The remaining notes are on the crystal's structure and ground state.", "The crystal's relaxation moved far from the starting structure."]}, "run_times": {"this_property": ["HSE06 single point with band energies (12 atoms, 100 k-points, bands at 4 k-points): 22 s on 16 vCPUs (AMD EPYC).", "r²SCAN+SOC single point with band energies (12 atoms, 48 k-points, with a search for the band edges over many further k-points): 19 s on 16 vCPUs (Intel Xeon).", "Together these used 11 vCPU-minutes.", "Of these, the runs added for a study of the band edges with spin–orbit coupling (methods run: r²SCAN+SOC) used 5.1 vCPU-minutes.", "A calculation may also rest on runs that weren't added for it."]}}